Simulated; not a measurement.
{"formula": "BaAuSi", "space_group": "P-6m2", "property": "Mössbauer parameters", "of": {"nucleus": "197Au"}, "method": {"name": "r²SCAN", "program": "dft", "known_error": "Those of linear gold(I) were 11 to 38% too small, and those of square-planar gold(III) up to 1.9 mm/s off, most of all where the measured one is near zero."}, "notes": ["Spin–orbit coupling is left out, which can move the gradients at and beside Au. In our tests it moved some heavy elements' by next to nothing, and Bi's in Bi₂Se₃ by over half.", "The line was fitted to shifts from −1.47 to +2.45 mm/s, so one outside that range may be further off."], "caution": "The crystal's structure or ground state is in some doubt; see the notes after the results.", "structure": {"cell": {"a": 4.332, "c": 5.023}, "sites": [["Ba", "1a", 0, 0, 0], ["Au", "1d", "1/3", "2/3", 0.5], ["Si", "1f", "2/3", "1/3", 0.5]], "relaxed_in": "r²SCAN", "starting_structure": "a calculated one from the Materials Project"}, "values": {"sites": {"Au": {"isomer_shift_mm_per_s": null, "quadrupole_splitting_mm_per_s": 3.13, "Vzz_1e21_V_per_m2": 29.5, "asymmetry": 0, "Vzz_axis": "along c"}}}, "ground_state": {"method": "r²SCAN", "program": "dft", "energy_above_hull_meV_per_atom": 48, "magnetic_order": "none"}, "notes_on_the_results": {"notes": ["The parameters are for atoms at rest. Velocities are for the γ ray of 77.3 keV. The splitting has the sign of eQVzz, for the ground level's tabulated quadrupole moment Q of +547 mb (Stone, IAEA, INDC(NDS)-0833, 2021).", "At Au the isomer shift comes out as +5.00 mm/s.", "By Löwdin's projections in the DFT code, Au's d orbitals hold 9.57 electrons, and dxy + dx²−y² − (dxz + dyz)/2 − dz² is −0.09, with z along the axis of Vzz. These counts move charge from anions to cations, so they compare only between sites with like neighbours, and to about 0.03 electron. A positive imbalance makes Vzz more positive, but uneven p orbitals, which aren't counted, often outweigh it.", "The isomer shift is against a source in Pt, from the density at the nucleus by a straight line that is fitted to the measured shifts of 12 sites. It misses those by nearly a fifth of their range, so the shift isn't given as a value.", "The remaining notes are on the crystal's structure and ground state.", "Another structure of this formula, one from Alexandria in space group P2_13, lies 35 meV per atom below the crystal."]}, "run_times": {"this_property": ["r²SCAN single point with electric field gradients (3 atoms, 14,872 k-points): 65 s on 4 vCPUs (Intel Xeon).", "r²SCAN single point with electric field gradients on a coarser k-mesh as a check (3 atoms, 5,776 k-points): 14 s on 4 vCPUs (Intel Xeon).", "r²SCAN single point (3 atoms, 2,925 k-points): 34 s on 4 vCPUs (Intel Xeon).", "Together these used 7.5 vCPU-minutes."]}}